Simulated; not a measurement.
{"formula": "Sc2TaCo2", "space_group": "Immm", "property": "magnetic ground state among collinear orders", "method": {"name": "r²SCAN", "program": "dft", "known_error": "On metals of V to Ni other than oxides and halides in our tests, it told rightly whether a magnet has a net moment or is an antiferromagnet in 82 of 96, made strong magnets' net moments 14% too large on average, and gave moments to 13 of 22 that have no magnetic order. Its competing phases and elements may have used any of our builds. Put on one zero, their energies agreed within 0.13 meV per atom in nine of ten, but about one magnetic run in fifty ended in another state."}, "notes": ["The moments are spins alone, and a site's is that within a sphere whose radius is about 0.4 of its atom's shortest bond.", "The values with spin–orbit coupling rest on a further run, with no atom moved and the spins started along c. All the others leave it out.", "r²SCAN puts the magnetic metals Cr, Fe and Co too low in energy beside many of their compounds, so one that has been made can seem unstable, most of all where that element is among its competing phases.", "Plain r²SCAN's moments in the antiferromagnetic metals that we tested were about right where the measured ones are large, but 1 to 2 μB too high where those are about 2 μB or less. Plain r²SCAN also gives moments, small or large, to many metals that have no magnetic order."], "caution": "Some of these results are doubtful; see the notes after them.", "values": {"magnetic_order": "antiferromagnetic", "kind_of_order_is_decided_in_this_method": false, "net_moment_μB_per_formula_unit": 0.0, "site_moments_μB": {"Sc": [0.04, -0.04], "Co": [0.42, -0.42]}, "with_spin_orbit": {"sizes_of_spin_moments_μB": {"Co": 0.43}}, "without_it_on_the_same_k_points": {"sizes_of_spin_moments_μB": {"Co": 0.42}}, "list_of_orders": [{"order": "the ground state's order (spins opposed in all of the Co–Co pairs at 3.84 Å)", "energy_meV_per_magnetic_atom": -1.1}, {"order": "no moments", "energy_meV_per_magnetic_atom": 0}]}, "structure": {"cell": {"a": 3.838, "b": 5.215, "c": 8.403}, "sites": [["Sc", "4i", 0, 0, 0.2927], ["Ta", "2b", 0, 0.5, 0.5], ["Co", "4g", 0, 0.2858, 0]], "relaxed_in": "r²SCAN", "starting_structure": "a calculated one from the Alexandria database"}, "ground_state": {"method": "r²SCAN", "program": "dft", "energy_above_hull_meV_per_atom": 133}, "notes_on_the_results": {"notes": ["By their coarse meshes of k-points, the list's energies can be several meV off.", "The magnetic order is undecided, since the lowest states are too close to rank with confidence. The values are for one of them. Spins are parallel out to 2.98 Å, and opposed in all of the Co–Co pairs at 3.84 Å and in all at 4.44 Å. The spins form alternating (101) layers, 3.5 Å apart. DFT often gives a metal weak moments that the real one lacks, so this one's may not be real.", "This is the lowest state found from 12 collinear starts. The list's distances and energies, per Co, are from rougher runs with fewer k-points, on the structure relaxed from parallel spins. With the two compared states relaxed and with the full k-points, this state lies 0.9 meV per Co below the state without moments."]}}